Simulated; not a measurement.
{"molecule": "SiH3(NMe2)", "what": "How (dimethylamino)silane ionises, takes up an electron and breaks into ions, in the gas", "formula": "C2H9NSi", "ligands": {"NMe2": "dimethylamido"}, "about": "Each species is calculated as one molecule in vacuum, in its lowest form found. Molecules are chosen to fill series, and some have never been made.", "series": ["The ions of MH3(NMe2), in the gas", "The ions of Si(NMe2)X3, in the gas", "The ions of SiH3X, in the gas", "The ions of SiHₙ(NMe2), in the gas", "The ions of SiH₄₋ₙ(NMe2)ₙ, in the gas", "Ions by the loss of H from MH3(NMe2), in the gas", "Ions by the loss of X from Si(NMe2)X3, in the gas", "Ions by the loss of H from SiH3X, in the gas", "Ions by the loss of H from SiHₙ(NMe2), in the gas", "Ions by the loss of H from SiH₄₋ₙ(NMe2)ₙ, in the gas", "Ions by the loss of NMe2 from MH3(NMe2), in the gas", "Ions by the loss of NMe2 from Si(NMe2)X3, in the gas", "Ions by the loss of X from SiH3X, in the gas", "Ions by the loss of NMe2 from SiHₙ(NMe2), in the gas", "Ions by the loss of NMe2 from SiH₄₋ₙ(NMe2)ₙ, in the gas"], "method": {"program": "PySCF 2.15.1, with density fitting. Our own code converges most of its orbitals, by direct minimisation, moves the atoms, and does some of its sums in a faster order.", "structures": "Relaxed in ωB97X-D3(BJ) and def2-TZVP (def2-SVP on C and H past 12 atoms), with core potentials beyond Kr, and with diffuse s and p functions for an anion. Differences of its forces gave the harmonic vibrations. Hirshfeld's charges and spins rest on spherical, spin-restricted Hartree–Fock atoms in their ground configurations, with fractional fillings.", "search": "A neutral's shapes, conformers and spins were searched with the learned potential OrbMol-v2, and then with DFT. Each ion was relaxed in its likely spins, first in def2-SVP, from the neutral's structure, from forms that the potential proposed and, with up to 8 atoms, from stretched and bent ones. NMe2⁺ also started with a hydrogen moved on to the radical's N, O or S. An ion is given in the lowest form that any start reached, even if its bonds changed. Other isomers weren't searched for, and may lie lower.", "energies": "Differences of single points on those structures, with all electrons and scalar relativity (X2C), in x2c-TZVPPall with diffuse s, p and d functions (on H, x2c-TZVPall with a diffuse s). Each electronic state is the lowest found in ωB97X-D3(BJ), and the other methods start from it. Open shells are unrestricted, and so is a singlet where that was found to lower it. The main method is ωB97M-V, whose VV10 term is added after convergence, and B2GP-PLYP is a double hybrid. Each species has the spin that is lowest in ωB97M-V, unless all three other functionals put another lower. PBE0, and r²SCAN more so, tend to spread a hole or an extra electron too widely, which makes such ions too stable. An anion counts only if it holds its electron, in ωB97M-V and at its own structure, since the energy of one that doesn't depends on the basis.", "CCSD(T)": "On BHandHLYP's determinant of the same state, in x2c-QZVPPall with diffuse s to f functions (on H, x2c-TZVPPall with diffuse s and p). The empty orbitals are cut to the natural ones with fillings over about 10⁻⁴, and MP2 adds the rest. The valence is correlated, with the outer core of groups 1 to 12 and the filled d shell of groups 13 and 14. It isn't extrapolated to a complete basis.", "shared_terms": "Every method's value includes the same spin–orbit shift, from two-component X2C with Boettger's screening, in a split-valence basis, with 30% exact and 70% non-collinear Slater exchange, whose spin part is scaled where a transition metal's spin would otherwise change. In tests that scaling itself lowered a state by up to 0.14 eV (2% of an ionisation energy), and which states had it isn't recorded. The shift can also miss much of a degenerate level's lowering, which matters most in small radicals of heavy metals. Adiabatic values and thresholds are for 0 K, with the same unscaled zero-point energies. Vertical ones have none. An affinity is positive where the anion lies below the neutral.", "neutrals_whose_search_was_refined_in_PBE0-D3(BJ)_in_dft": ["SiH3(NMe2)", "SiH2(NMe2)", "SiH3", "NMe2"]}, "checks_against_measurements": ["On 58 measured vertical ionisation energies of main-group molecules (all closed-shell, and mostly halides, hydrides and organics), ωB97M-V is off by a mean of 0.14 eV (1.3%), which passes the limit of 3% that was set beforehand, as do its trends. It had no case like this one, so this counts as unchecked.", "On 34 measured adiabatic ionisation energies of main-group molecules (mostly small hydrides, halides and alkyls, and none of Ga, In, Sn or Zn), ωB97M-V is off by a mean of 0.16 eV (1.6%), which passes the limit of 3% that was set beforehand, as do its trends. It had no case like this one, so this counts as unchecked.", "On 16 measured thresholds of dissociative ionisation (of halomethanes, three hydrides and three carbonyls), ωB97M-V is off by a mean of 0.25 eV (2.1%), which passes the limit of 3% that was set beforehand, as do its trends. It had no case like this one, so this counts as unchecked.", "Vertical affinities and the other thresholds have no check of their own."], "check_of_the_search": "120 of these molecules, of up to 25 atoms, were drawn at random and calculated again from other starts, with twice the search. Of 63 main-group ones, 59 kept their ionisation energies and adiabatic affinity within 0.05 eV (about 0.5% of an ionisation energy), and in 1 a value changed by over 0.2 eV or only one search found the ion. Of 57 with a transition metal, 54 kept their ionisation energies and adiabatic affinity within 0.05 eV (about 0.5% of an ionisation energy), and in none a value changed by over 0.2 eV or only one search found the ion.", "check_in_a_second_code": "Psi4 1.11 repeated ωB97M-V's single points for 56 small molecules drawn at random, from its own first guess and with no search for the electronic state. Of 99 adiabatic ionisation energies and affinities, 88 agree within 0.02 eV (about 0.2% of an ionisation energy, or 1% of an affinity), and 9 differ by over 0.1 eV. In 8 of those Psi4's total energies are the higher, as they would be if it stopped in a higher state. The median difference is 0.3 meV. ", "ionisation": {"vertical_ionisation_energy": {"eV": {"ωB97M-V": 8.55, "PBE0-D3(BJ)": 8.37, "r²SCAN-D4": 8.26, "B2GP-PLYP-D3(BJ)": 8.53, "CCSD(T)": 8.63}, "agreement": "They agree on its sign, and span 0.37 eV (4% of ωB97M-V's).", "of_which_eV": {"spin–orbit": 0.0}}, "adiabatic_ionisation_energy": {"eV": {"ωB97M-V": 8.07, "PBE0-D3(BJ)": 7.92, "r²SCAN-D4": 7.83, "B2GP-PLYP-D3(BJ)": 8.04, "CCSD(T)": 8.15}, "agreement": "They agree on its sign, and span 0.32 eV (4% of ωB97M-V's).", "of_which_eV": {"zero-point": -0.04, "spin–orbit": 0.0}}, "the_ion's_relaxation_from_the_neutral's_structure_in_ωB97M-V_eV": -0.44, "the_orbital_that_is_emptied_in_ωB97M-V": {"percent_on": {"N 2p": 68, "H 1s": 26}, "rms_radius_Å": 1.6, "without_that_electron_it_is_a": "doublet"}}, "attachment": {"notes": ["At the neutral's structure, SiH3(NMe2)⁻ isn't bound in these calculations, so no vertical affinity is given.", "No form of SiH3(NMe2)⁻ was found that holds its electron and lies less than 1 eV above SiH3(NMe2), in ωB97X-D3(BJ) and without zero-point energy."]}, "breaking": {"a_threshold_is": "The least energy that an electron has to bring, for two parts at rest in their lowest forms. An ion can appear later than that, since no barrier or rate of breaking is calculated, and attachment happens only at the molecule's resonances, which aren't calculated either. A negative threshold means that the step gives out energy. To break a bond into neutrals or an ion pair, an electron usually has to excite the molecule first, which can take several eV more than the energy given. Only the breaks that are listed were calculated, and another, such as one within a ligand or the loss of H2 or HX, may need less.", "breaks": [{"parts": [{"species": "SiH2(NMe2)", "name": "(dimethylamido)dihydridosilicon", "spins": {"SiH2(NMe2)": "doublet", "SiH2(NMe2)⁺": "singlet", "SiH2(NMe2)⁻": "singlet"}, "in_ωB97M-V_eV": {"adiabatic ionisation energy": 6.2, "adiabatic electron affinity": 1.17}}, {"species": "H", "name": "hydrogen atom", "spins": {"H": "doublet", "H⁺": "singlet", "H⁻": "singlet"}, "in_ωB97M-V_eV": {"adiabatic ionisation energy": 13.45, "adiabatic electron affinity": 0.76}}], "thresholds": [{"bond dissociation energy at 0 K": "SiH3(NMe2) → SiH2(NMe2) + H", "eV": {"ωB97M-V": 3.79, "PBE0-D3(BJ)": 3.56, "r²SCAN-D4": 3.55, "B2GP-PLYP-D3(BJ)": 3.68, "CCSD(T)": 3.78}, "agreement": "They agree on its sign, and span 0.24 eV (6% of ωB97M-V's).", "of_which_eV": {"zero-point": -0.26, "spin–orbit": 0.0}}, {"dissociative ionisation": "e⁻ + SiH3(NMe2) → SiH2(NMe2)⁺ + H + 2 e⁻", "eV": {"ωB97M-V": 9.98, "PBE0-D3(BJ)": 9.94, "r²SCAN-D4": 9.97, "B2GP-PLYP-D3(BJ)": 9.87, "CCSD(T)": 10.01}, "agreement": "They agree on its sign, and span 0.14 eV (1% of ωB97M-V's).", "of_which_eV": {"zero-point": -0.19, "spin–orbit": 0.0}, "dissociation_energy_of_SiH3(NMe2)⁺_into_these_in_ωB97M-V_eV": 1.92}, {"dissociative ionisation": "e⁻ + SiH3(NMe2) → SiH2(NMe2) + H⁺ + 2 e⁻", "eV": {"ωB97M-V": 17.24, "PBE0-D3(BJ)": 17.19, "r²SCAN-D4": 17.16, "B2GP-PLYP-D3(BJ)": 17.26, "CCSD(T)": 17.39}, "agreement": "They agree on its sign, and span 0.23 eV (1% of ωB97M-V's).", "of_which_eV": {"zero-point": -0.26, "spin–orbit": 0.0}, "dissociation_energy_of_SiH3(NMe2)⁺_into_these_in_ωB97M-V_eV": 9.17}, {"dissociative attachment": "e⁻ + SiH3(NMe2) → SiH2(NMe2)⁻ + H", "eV": {"ωB97M-V": 2.62, "PBE0-D3(BJ)": 2.56, "r²SCAN-D4": 2.6, "B2GP-PLYP-D3(BJ)": 2.7, "CCSD(T)": 2.66}, "agreement": "They agree on its sign, and span 0.14 eV (5% of ωB97M-V's).", "of_which_eV": {"zero-point": -0.33, "spin–orbit": 0.0}}, {"dissociative attachment": "e⁻ + SiH3(NMe2) → SiH2(NMe2) + H⁻", "eV": {"ωB97M-V": 3.02, "PBE0-D3(BJ)": 2.97, "r²SCAN-D4": 2.88, "B2GP-PLYP-D3(BJ)": 3.17, "CCSD(T)": 3.06}, "agreement": "They agree on its sign, and span 0.29 eV (10% of ωB97M-V's).", "of_which_eV": {"zero-point": -0.26, "spin–orbit": 0.0}}, {"ion pair": "e⁻ + SiH3(NMe2) → SiH2(NMe2)⁺ + H⁻ + e⁻", "eV": {"ωB97M-V": 9.22, "PBE0-D3(BJ)": 9.35, "r²SCAN-D4": 9.29, "B2GP-PLYP-D3(BJ)": 9.36, "CCSD(T)": 9.29}, "agreement": "They agree on its sign, and span 0.14 eV (2% of ωB97M-V's).", "of_which_eV": {"zero-point": -0.19, "spin–orbit": 0.0}}]}, {"parts": [{"species": "SiH3", "name": "silyl radical", "spins": {"SiH3": "doublet", "SiH3⁺": "singlet", "SiH3⁻": "singlet"}, "in_ωB97M-V_eV": {"adiabatic ionisation energy": 7.97, "adiabatic electron affinity": 1.45}}, {"species": "NMe2", "name": "dimethylaminyl radical", "spins": {"NMe2": "doublet", "NMe2⁺": "singlet", "NMe2⁻": "singlet"}, "in_ωB97M-V_eV": {"adiabatic ionisation energy, to NMe2⁺ (rearranged)": 5.76, "adiabatic electron affinity": 0.47}, "notes": ["NMe2⁺ has 1 stretched or broken C–H bond (1.97 Å) and 1 new N–H contact at a bonding distance (1.02 Å).", "In the search's def2-SVP, the lowest form with the neutral's bonds is a triplet 3.2 eV higher, which may not be a minimum."]}], "thresholds": [{"bond dissociation energy at 0 K": "SiH3(NMe2) → SiH3 + NMe2", "eV": {"ωB97M-V": 3.83, "PBE0-D3(BJ)": 3.6, "r²SCAN-D4": 3.44, "B2GP-PLYP-D3(BJ)": 3.79, "CCSD(T)": 3.83}, "agreement": "They agree on its sign, and span 0.39 eV (10% of ωB97M-V's).", "of_which_eV": {"zero-point": -0.24, "spin–orbit": 0.0}}, {"dissociative ionisation": "e⁻ + SiH3(NMe2) → SiH3⁺ + NMe2 + 2 e⁻", "eV": {"ωB97M-V": 11.81, "PBE0-D3(BJ)": 11.82, "r²SCAN-D4": 11.78, "B2GP-PLYP-D3(BJ)": 11.81, "CCSD(T)": 11.92}, "agreement": "They agree on its sign, and span 0.14 eV (1% of ωB97M-V's).", "of_which_eV": {"zero-point": -0.21, "spin–orbit": 0.0}, "dissociation_energy_of_SiH3(NMe2)⁺_into_these_in_ωB97M-V_eV": 3.74}, {"dissociative ionisation": "e⁻ + SiH3(NMe2) → SiH3 + NMe2⁺ (rearranged) + 2 e⁻", "eV": {"ωB97M-V": 9.59, "PBE0-D3(BJ)": 9.49, "r²SCAN-D4": 9.43, "B2GP-PLYP-D3(BJ)": 9.52, "CCSD(T)": 9.56}, "agreement": "They agree on its sign, and span 0.16 eV (2% of ωB97M-V's).", "of_which_eV": {"zero-point": -0.09, "spin–orbit": 0.0}, "dissociation_energy_of_SiH3(NMe2)⁺_into_these_in_ωB97M-V_eV": 1.52}, {"dissociative attachment": "e⁻ + SiH3(NMe2) → SiH3⁻ + NMe2", "eV": {"ωB97M-V": 2.39, "PBE0-D3(BJ)": 2.28, "r²SCAN-D4": 2.17, "B2GP-PLYP-D3(BJ)": 2.55, "CCSD(T)": 2.46}, "agreement": "They agree on its sign, and span 0.38 eV (16% of ωB97M-V's).", "of_which_eV": {"zero-point": -0.29, "spin–orbit": 0.0}}, {"dissociative attachment": "e⁻ + SiH3(NMe2) → SiH3 + NMe2⁻", "eV": {"ωB97M-V": 3.37, "PBE0-D3(BJ)": 3.2, "r²SCAN-D4": 3.04, "B2GP-PLYP-D3(BJ)": 3.33, "CCSD(T)": 3.32}, "agreement": "They agree on its sign, and span 0.33 eV (10% of ωB97M-V's).", "of_which_eV": {"zero-point": -0.31, "spin–orbit": 0.0}}, {"ion pair": "e⁻ + SiH3(NMe2) → SiH3⁻ + NMe2⁺ (rearranged) + e⁻", "eV": {"ωB97M-V": 8.14, "PBE0-D3(BJ)": 8.17, "r²SCAN-D4": 8.16, "B2GP-PLYP-D3(BJ)": 8.28, "CCSD(T)": 8.19}, "agreement": "They agree on its sign, and span 0.14 eV (2% of ωB97M-V's).", "of_which_eV": {"zero-point": -0.14, "spin–orbit": 0.0}}]}], "notes": ["In ωB97M-V the lowest dissociative ionisation here is e⁻ + SiH3(NMe2) → SiH3 + NMe2⁺ (rearranged) + 2 e⁻, at 9.59 eV. It's the lowest in the other methods too.", "Of the thresholds given, the lowest whose ion keeps its own bonds is e⁻ + SiH3(NMe2) → SiH2(NMe2)⁺ + H + 2 e⁻, at 9.98 eV.", "In ωB97M-V the lowest dissociative attachment here is e⁻ + SiH3(NMe2) → SiH3⁻ + NMe2, at 2.39 eV. It's the lowest in the other methods too."]}, "structures": [{"species": "SiH3(NMe2)", "spin": "singlet", "in_ωB97X-D3(BJ)": {"parts": [{"part": "Si", "count": 1, "Hirshfeld_charge_e": 0.34}, {"part": "H", "count": 2, "distances_Å": {"Si–H": 1.486}, "Hirshfeld_charge_e": -0.08}, {"part": "H", "count": 1, "distances_Å": {"Si–H": 1.497}, "Hirshfeld_charge_e": -0.09}, {"part": "NMe2", "count": 1, "distances_Å": {"Si–N": 1.718}, "Hirshfeld_charge_e": -0.08}], "angles_degrees": {"H–Si–H": [107, 111], "H–Si–N": [108, 115]}, "zero_point_energy_eV": 2.941, "atoms_Å": "Si 0.000 0.000 0.000; H 1.012 0.355 1.030; H -0.244 1.139 -0.924; H 0.570 -1.119 -0.815; C -2.721 -0.411 0.060; N -1.475 -0.368 0.801; C -1.477 -1.188 1.997; H -3.561 -0.077 0.696; H -2.963 -1.429 -0.307; H -2.674 0.262 -0.810; H -0.523 -1.081 2.536; H -1.625 -2.264 1.775; H -2.285 -0.873 2.681"}}, {"species": "SiH3(NMe2)⁺", "spin": "doublet", "⟨S²⟩_in_ωB97M-V": 0.75, "starts_relaxed": {"by the learned potential": 20, "by DFT": 2}, "in_ωB97X-D3(BJ)": {"parts": [{"part": "Si", "count": 1, "Hirshfeld_charge_e": 0.48, "Hirshfeld_spin": 0.04}, {"part": "H", "count": 3, "distances_Å": {"Si–H": 1.476}, "Hirshfeld_charge_e": -0.03, "Hirshfeld_spin": 0.02}, {"part": "NMe2", "count": 1, "distances_Å": {"Si–N": 1.838}, "Hirshfeld_charge_e": 0.6, "Hirshfeld_spin": 0.92}], "angles_degrees": {"H–Si–H": [114, 115], "H–Si–N": [103, 105]}, "zero_point_energy_eV": 2.896, "atoms_Å": "Si 0.000 0.000 0.000; H 1.013 -1.056 -0.192; H 0.195 0.788 1.233; H -0.326 0.786 -1.201; C -1.531 -1.886 1.467; N -1.527 -0.958 0.362; C -2.748 -0.802 -0.390; H -2.432 -1.729 2.084; H -0.622 -1.782 2.074; H -1.584 -2.914 1.059; H -3.322 -1.741 -0.400; H -3.362 -0.031 0.119; H -2.534 -0.450 -1.408"}}], "run_times": ["ωB97X-D3(BJ) relaxations of a neutral species, with its vibrations, and its single points in four functionals and with spin–orbit coupling, and its ions at that structure, its Hartree–Fock orbitals and its dipole in small fields, in PySCF, 5 runs (1 to 13 atoms): 6 to 854 s each on 4 vCPUs (AMD EPYC, Intel Xeon).", "CCSD(T) in a quadruple-zeta basis, in PySCF, 5 runs (12 to 13 atoms): 75 to 493 s each on 8 vCPUs (AMD EPYC, Intel Xeon).", "search over the ions' shapes, conformers and spins, with the learned potential OrbMol-v2, 4 runs (4 to 13 atoms): 14 to 78 s each on 4 vCPUs (AMD EPYC).", "ωB97X-D3(BJ) relaxations of a cation, with its vibrations, and its single points in four functionals and with spin–orbit coupling, in PySCF, 5 runs (1 to 13 atoms): 4 to 525 s each on 4 vCPUs (AMD EPYC, Intel Xeon).", "ωB97X-D3(BJ) relaxations of an anion, in PySCF (13 atoms): 261 s on 4 vCPUs (AMD EPYC).", "ωB97X-D3(BJ) relaxations of an anion, with its vibrations, and its single points in four functionals and with spin–orbit coupling, in PySCF, 4 runs (1 to 12 atoms): 4 to 686 s each on 4 vCPUs (AMD EPYC).", "CCSD(T) in a quadruple-zeta basis, in PySCF, 9 runs (1 to 9 atoms): 4 to 250 s each on 4 vCPUs (AMD EPYC, Intel Xeon)."]}